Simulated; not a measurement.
{"formula": "BaPdS2", "space_group": "Cmcm", "property": "surface energy and band edges", "of": {"face": "(1 3 0)", "termination": "S, with BaS at 1.50 Å beneath it as cut"}, "method": {"name": "r²SCAN+rVV10 on a slab, with HSE06 for the band edges that are marked so", "program": "dft", "known_error": "In our tests on ten faces, ionisation energies were on average 0.4 eV off in HSE06 and 0.8 in r²SCAN, and up to 1.1 and 1.7 too low (MgO), and seven faces' affinities 0.3 and 0.4 eV off on average, and up to 0.9 and 1.2; the surface energy is untested."}, "notes": ["The band edges are the crystal's own, and leave out the face's states in the gap.", "The cut isn't flat, but goes round some atoms.", "The cut breaks 15.5 Ba–S (3.14 to 3.37 Å) bonds per nm², for the two new faces together.", "The slab is bare and stoichiometric. A learned potential (PET-OMat) chose its cut and starting positions, from which r²SCAN+rVV10 relaxed it, with its middle held. A reconstruction may have been missed."], "caution": "The crystal's structure or ground state is in some doubt; see the notes after the results.", "structure": {"cell": {"a": 6.782, "b": 10.663, "c": 5.6}, "sites": [["Ba", "4c", 0, 0.3496, 0.25], ["Pd", "4a", 0, 0, 0], ["S", "8g", 0.2374, 0.0965, 0.25]], "relaxed_in": "r²SCAN+rVV10", "starting_structure": "a calculated one from the Materials Project", "slab": {"atoms": 48, "thickness_A": 18.9, "surface_cell": {"a": 5.6, "b": 11.48, "gamma": 90.0}}}, "values": {"surface_energy_J_per_m2": 0.7, "ionisation_energy_eV": 4.39, "electron_affinity_eV": 4.08, "ionisation_energy_hse06_eV": 5.05, "electron_affinity_hse06_eV": 3.86, "gap_at_face_eV": 0.02, "filled_surface_states_above_valence_top_eV": 0.3, "tensile_surface_stress_averaged_over_directions_N_per_m": 0.2, "outer_atoms_move_out_from_slab_middle_A": {"S": -0.1}}, "ground_state": {"method": "r²SCAN+rVV10", "program": "dft", "energy_above_hull_meV_per_atom": 15, "magnetic_order": "none"}, "notes_on_the_results": {"notes": ["The remaining notes are on the crystal's structure and ground state.", "In r²SCAN+rVV10, a gap as narrow as this crystal's is often half the real one, or less."]}, "run_times": {"this_property": ["The learned potential PET-OMat, first guess at the structure, which DFT may not use (8 atoms): 9 s on 4 vCPUs (Intel Xeon).", "The learned potential PET-OMat, screening and relaxations of candidate slabs, 3 runs (at most 128 atoms): from 43 s (1 face) to 3.1 min (12 faces) on 16 vCPUs (AMD EPYC), summing to 4.9 min.", "r²SCAN+rVV10 relaxation in a fixed cell, 2 runs (24 atoms, 16 k-points, cell with vacuum): 13 s (5 steps) and 13 s (4 steps) on 16 vCPUs (AMD EPYC).", "r²SCAN+rVV10 relaxation in a fixed cell (32 atoms, 8 k-points, cell with vacuum, 7 steps): 89 s on 4 vCPUs (AMD EPYC).", "r²SCAN+rVV10 single point, 5 runs: from 9 s (8 atoms, 165 k-points) to 59 s (24 atoms, 25 k-points, cell with vacuum) on 4 vCPUs, summing to 2.4 min.", "r²SCAN+rVV10 single point (32 atoms, 15 k-points, cell with vacuum): 3 s on one H100 GPU.", "r²SCAN+rVV10 relaxation in a fixed cell, 3 runs (cell with vacuum): from 15 s (32 atoms, 16 k-points, 2 steps) to 1.8 min (48 atoms, 8 k-points, 6 steps) on 16 vCPUs, summing to 2.5 min.", "r²SCAN+rVV10 single point, 4 runs (cell with vacuum): from 8 s (32 atoms, 6 k-points) to 46 s (48 atoms, 15 k-points) on 16 vCPUs, summing to 1.8 min.", "r²SCAN+rVV10 single point, 2 runs (24 atoms, 9 k-points, cell with vacuum): 12 to 21 s each on 4 vCPUs (AMD EPYC).", "r²SCAN+rVV10 single point with band energies, 3 runs (cell with vacuum): from 34 s to 77 s (both of those: 32 atoms, 25 k-points, bands at 22 k-points) on 16 vCPUs, summing to 2.5 min.", "r²SCAN+rVV10 single point with band energies (8 atoms, 105 k-points, bands at 1 k-point): 8 s on 4 vCPUs (Intel Xeon).", "HSE06 single point with band energies (8 atoms, 105 k-points, bands at 1 k-point): 17 s on 16 vCPUs (Intel Xeon).", "HSE06 single point, 3 runs (cell with vacuum): from 55 s to 69 s (both of those: 24 atoms, 9 k-points) on 16 vCPUs, summing to 3.1 min.", "Together these used 4.5 vCPU-hours and 3 s of an H100.", "These runs were for 3 cuts of its faces together."]}}